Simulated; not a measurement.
{"material": "amorphous AlN", "defect": "Ru in place of Al", "method": "These results are calculated by density functional theory, in the hybrid HSE06 unless a key names another functional. The film is modelled by 6 periodic cells, with no surface, which were chosen from 12 for a low energy and a wide gap. First the learned potential PET-MAD-S 1.6 quenched them from the melt at about 100 K/ps, with springs to keep hot anions from pairing. r²SCAN then aged each by keeping whichever of over 100 local disturbances lowered it, and r²SCAN+rVV10 relaxed it to zero stress. Plain r²SCAN then relaxed its atoms once more. Each site is a random Al atom of a cell. The film only relaxes about the defect, and isn't melted or annealed with it, so an impurity that was there during growth may be bonded otherwise. Our plane-wave PAW DFT code relaxed each charge at fixed volume and spin, first in r²SCAN (500 eV) from distorted starts and from the neighbouring charges' structures, and then in HSE06 (450 eV) from the best of those, and at some sites also from the bond that two holes make in the cell with nothing added, at the k-point (¼, ¼, ¼), with Γ too for the band edges. Spin–orbit coupling and zero-point motion are left out. Charged cells have Kumagai and Oba's correction, and vertical levels that of Gake et al., both in our own code, with the film's dielectric constants from perturbation theory in r²SCAN, at Γ in one to three of its cells. A carrier that is trapped away from the defect gets a point charge of its own, even in a neutral cell. Where such a neutral has one pair and no spin, the defect's point charge is shifted by the dipole of the ions' moves. With a distant carrier the correction is rough, and can be off by more than the error stated below.", "known_error": "In our tests, mostly on vacancies, H and main-group guests in oxides and nitrides, a site's thermodynamic level in HSE06 moved by 0.05 eV in VASP at the same structures (root mean square), by 0.2 in a cell four times as large, and by 0.2 with 60% more starts, which moved a mean of six sites by 0.1. Most hardly moved, and a few by 1 eV or more. Those starts moved HSE06's vertical levels by 0.4 eV, and formation energies in both HSE06 and r²SCAN by 0.2, apart from two sites in Si₃N₄. Where we compared them, HSE06's gaps of such cells lay from about 1.5 eV under measured ones (SiO₂ and AlN) to about 1 over (Nb₂O₅), so whether a level near an edge is in a real film's gap isn't settled.", "check_against_measurements": "We found no measured level of an identified defect in an amorphous nitride. In HSE06, eleven vertical levels in amorphous oxides were 0.9 eV from measured absorption, photoemission and detrapping energies (root mean square), which misses our bar of 0.6, though an absorption also has the attraction that these leave out. The error in a change was 1.2 eV, against 2.1 for predicting none. HSE06's thermodynamic levels in two silicate glasses failed against redox potentials in melts: under 80% of pairs were in order, and changes were worse than predicting none. A melt compensates each charge and these cells don't, and the errors follow the defect's charge, by about 1 eV for each unit.", "definitions": "A level is the Fermi level at which two relaxed charges are equal in energy, whatever barrier lies between them. A vertical level keeps the atoms of its first charge, and has no attraction between electron and hole. Each method's edges are its own highest filled and lowest empty levels of the same cell with nothing added. They can be tail states, and they and the film's own traps can lie on the miscoordinated atoms that a fast quench leaves. U is the level at which a charge gains an electron less that at which it loses one. It is given only at sites where every carrier is on or beside the defect, and the spin on the Ru changes in both steps with no bond between anions made or broken, so its mean needn't be the difference of the mean levels. A carrier counts as spread if under about half of it lies in a sphere of 15 atoms' volume. So small a cell can't hold a shallow, hydrogen-like state. A state with no unpaired electron is spin-restricted. Some vertical levels' final states were also tried with two unpaired electrons, of parallel or opposed spins, and the lowest that is on or beside the defect counts. Each method has its own state of each charge, which is the lowest that it found before any correction, except that one with a spread carrier has to be 0.7 eV lower to count, and one with a carrier trapped elsewhere 0.5 eV. Charges that weren't tried can be lower, as the film itself can trap further carriers. A bond is any contact within 0.45 Å of the covalent radii's sum that no third atom bridges at over 80°. But two cations, or two anions, that have two N or O neighbours in common count as bonded only if they share a filled orbital near the gap. Formation energies have the Fermi level at the method's own valence edge, and exchange atoms with hcp Ru and fcc Al. They leave out what the glass itself gained, where undoing the defect shows a gain. If the Ru held all the change, its formal valence would be the charge plus 3.", "charges_tried": ["+3", "+2", "+1", "0", "−1"], "sites": 6, "levels": [{"charges": "+3/+2", "above_valence_edge_in_hse06_ev": {"mean": 0.15, "standard_deviation": 0.56, "sites": 6}, "below_conduction_edge_in_hse06_ev": {"mean": 3.37, "standard_deviation": 0.58, "sites": 6}, "above_valence_edge_by_site_in_hse06_ev": [-0.31, 0.11, 0.29, 1.09, 0.25, -0.53], "above_valence_edge_where_all_carriers_are_on_or_beside_the_defect_in_hse06_ev": {"mean": -0.12, "standard_deviation": 0.36, "sites": 4}, "above_valence_edge_in_r2scan_ev": {"mean": -0.6, "standard_deviation": 0.21, "sites": 6}, "notes_on_hse06": ["At 2 of the 6 sites it lies below the valence edge, so charge +3 is at best metastable.", "At 2 of the 6 sites a carrier lies mainly on the film's atoms beyond the defect's first neighbours at charge +3, in a trap that the film has anyway or that the defect made."]}, {"charges": "+2/+1", "above_valence_edge_in_hse06_ev": {"mean": 0.36, "standard_deviation": 0.23, "sites": 6}, "below_conduction_edge_in_hse06_ev": {"mean": 3.16, "standard_deviation": 0.2, "sites": 6}, "above_valence_edge_by_site_in_hse06_ev": [0.65, 0.41, -0.01, 0.23, 0.49, 0.37], "above_valence_edge_in_r2scan_ev": {"mean": 0.0, "standard_deviation": 0.23, "sites": 6}, "notes_on_hse06": ["At 1 of the 6 sites it lies below the valence edge, so charge +2 is at best metastable."]}, {"charges": "+1/0", "above_valence_edge_in_hse06_ev": {"mean": 1.47, "standard_deviation": 0.28, "sites": 6}, "below_conduction_edge_in_hse06_ev": {"mean": 2.05, "standard_deviation": 0.25, "sites": 6}, "above_valence_edge_by_site_in_hse06_ev": [1.97, 1.52, 1.29, 1.14, 1.53, 1.36], "above_valence_edge_in_r2scan_ev": {"mean": 1.0, "standard_deviation": 0.28, "sites": 6}}, {"charges": "0/−1", "above_valence_edge_in_hse06_ev": {"mean": 2.38, "standard_deviation": 0.44, "sites": 6}, "below_conduction_edge_in_hse06_ev": {"mean": 1.14, "standard_deviation": 0.4, "sites": 6}, "above_valence_edge_by_site_in_hse06_ev": [3.11, 1.92, 2.2, 1.99, 2.54, 2.54], "above_valence_edge_in_r2scan_ev": {"mean": 1.8, "standard_deviation": 0.46, "sites": 6}}, {"charges": "+3/+1", "above_valence_edge_in_hse06_ev": {"mean": 0.25, "standard_deviation": 0.25, "sites": 6}, "below_conduction_edge_in_hse06_ev": {"mean": 3.26, "standard_deviation": 0.26, "sites": 6}, "above_valence_edge_by_site_in_hse06_ev": [0.17, 0.26, 0.14, 0.66, 0.37, -0.08], "above_valence_edge_where_all_carriers_are_on_or_beside_the_defect_in_hse06_ev": {"mean": 0.18, "standard_deviation": 0.19, "sites": 4}, "above_valence_edge_in_r2scan_ev": {"mean": -0.3, "standard_deviation": 0.09, "sites": 6}, "notes_on_hse06": ["At 2 of the 6 sites a carrier lies mainly on the film's atoms beyond the defect's first neighbours at charge +3, in a trap that the film has anyway or that the defect made.", "At 1 of the 6 sites it lies below the valence edge, so charge +3 is at best metastable."]}], "vertical_levels": [{"from_charge": "+3", "to_charge": "+2", "above_valence_edge_in_hse06_ev": {"mean": 0.77, "standard_deviation": 0.63, "sites": 4}, "below_conduction_edge_in_hse06_ev": {"mean": 2.75, "standard_deviation": 0.72, "sites": 4}, "above_valence_edge_by_site_in_hse06_ev": [0.32, 1.15, null, null, 1.45, 0.17], "notes_on_hse06": ["At 2 of the 6 sites there is no value, as a carrier lay away from the defect, the orbital nearest the gap wasn't the defect's, the changed state wasn't found on it, or a calculation failed. Any mean leaves such sites out."]}, {"from_charge": "+2", "to_charge": "+3", "above_valence_edge_in_hse06_ev": {"mean": -0.97, "standard_deviation": 0.14, "sites": 2}, "below_conduction_edge_in_hse06_ev": {"mean": 4.57, "standard_deviation": 0.04, "sites": 2}, "above_valence_edge_by_site_in_hse06_ev": [-0.87, null, null, null, null, -1.08], "notes_on_hse06": ["At 2 of the 6 sites it lies within the valence band.", "At 4 of the 6 sites there is no value, as a carrier lay away from the defect, the orbital nearest the gap wasn't the defect's, the changed state wasn't found on it, or a calculation failed. Any mean leaves such sites out."]}, {"from_charge": "+2", "to_charge": "+1", "above_valence_edge_in_hse06_ev": {"mean": 1.09, "standard_deviation": 0.24, "sites": 6}, "below_conduction_edge_in_hse06_ev": {"mean": 2.43, "standard_deviation": 0.24, "sites": 6}, "above_valence_edge_by_site_in_hse06_ev": [1.24, 1.2, 0.69, 0.93, 1.11, 1.35]}, {"from_charge": "+1", "to_charge": "+2", "above_valence_edge_in_hse06_ev": {"mean": -0.29, "standard_deviation": 0.28, "sites": 5}, "below_conduction_edge_in_hse06_ev": {"mean": 3.82, "standard_deviation": 0.27, "sites": 5}, "above_valence_edge_by_site_in_hse06_ev": [0.1, -0.53, null, -0.55, -0.11, -0.34], "notes_on_hse06": ["At 4 of the 6 sites it lies within the valence band.", "At 1 of the 6 sites there is no value, as a carrier lay away from the defect, the orbital nearest the gap wasn't the defect's, the changed state wasn't found on it, or a calculation failed. Any mean leaves such sites out."]}, {"from_charge": "+1", "to_charge": "0", "above_valence_edge_in_hse06_ev": {"mean": 2.29, "standard_deviation": 0.27, "sites": 6}, "below_conduction_edge_in_hse06_ev": {"mean": 1.23, "standard_deviation": 0.23, "sites": 6}, "above_valence_edge_by_site_in_hse06_ev": [2.78, 2.14, 2.13, 2.08, 2.44, 2.16]}, {"from_charge": "0", "to_charge": "+1", "above_valence_edge_in_hse06_ev": {"mean": 0.72, "standard_deviation": 0.28, "sites": 6}, "below_conduction_edge_in_hse06_ev": {"mean": 2.8, "standard_deviation": 0.24, "sites": 6}, "above_valence_edge_by_site_in_hse06_ev": [1.19, 0.9, 0.49, 0.44, 0.67, 0.61]}, {"from_charge": "0", "to_charge": "−1", "above_valence_edge_in_hse06_ev": {"mean": 3.31, "standard_deviation": 0.36, "sites": 6}, "below_conduction_edge_in_hse06_ev": {"mean": 0.21, "standard_deviation": 0.28, "sites": 6}, "above_valence_edge_by_site_in_hse06_ev": [3.98, 3.33, 3.05, 3.02, 3.12, 3.35], "notes_on_hse06": ["At 1 of the 6 sites it lies within the conduction band."]}, {"from_charge": "−1", "to_charge": "0", "above_valence_edge_in_hse06_ev": {"mean": 1.3, "standard_deviation": 0.45, "sites": 6}, "below_conduction_edge_in_hse06_ev": {"mean": 2.22, "standard_deviation": 0.47, "sites": 6}, "above_valence_edge_by_site_in_hse06_ev": [1.51, 0.65, 1.07, 1.12, 1.94, 1.5]}], "u_by_charge_in_hse06_ev": {"+2": {"mean": 0.93, "standard_deviation": 0.04, "sites": 2}, "+1": {"mean": 1.11, "standard_deviation": 0.16, "sites": 6}, "0": {"mean": 0.91, "standard_deviation": 0.28, "sites": 6}}, "states_in_hse06": [{"charge": "+3", "sites_by_where_its_carriers_lie": {"on or beside the defect": 4, "some trapped elsewhere in the film": 2}, "sites_where_it_is_the_lowest_of_the_charges_tried_somewhere_in_the_gap": 4, "sites_by_unpaired_electrons": {"2": 5, "0": 1}, "sites_by_element_with_most_spin": {"Ru": 4, "N": 1}, "sites_with_a_new_bond_between_anions": {"N–N": 3}, "the_guests_spin_and_bonds_are_of": "the 4 of these sites with no carrier elsewhere", "spin_on_the_added_Ru_where_the_state_has_unpaired_electrons": {"mean": 1.22, "standard_deviation": 0.2, "sites": 3}, "bonds_of_the_added_Ru": {"N": {"mean_number": 4.2, "mean_length_angstrom": 1.94}}, "formation_energy_in_r2scan_ev": {"mean": 5.25, "standard_deviation": 0.34, "sites": 6}}, {"charge": "+2", "sites_by_where_its_carriers_lie": {"on or beside the defect": 6}, "sites_where_it_is_the_lowest_of_the_charges_tried_somewhere_in_the_gap": 4, "sites_by_unpaired_electrons": {"1": 5, "3": 1}, "sites_by_element_with_most_spin": {"Ru": 6}, "spin_on_the_added_Ru_where_the_state_has_unpaired_electrons": {"mean": 0.83, "standard_deviation": 0.46, "sites": 6}, "bonds_of_the_added_Ru": {"N": {"mean_number": 4.3, "mean_length_angstrom": 1.97}}, "formation_energy_in_r2scan_ev": {"mean": 4.64, "standard_deviation": 0.51, "sites": 6}}, {"charge": "+1", "sites_by_where_its_carriers_lie": {"on or beside the defect": 6}, "sites_where_it_is_the_lowest_of_the_charges_tried_somewhere_in_the_gap": 6, "sites_by_unpaired_electrons": {"0": 4, "2": 2}, "sites_by_element_with_most_spin": {"Ru": 2}, "spin_on_the_added_Ru_where_the_state_has_unpaired_electrons": {"mean": 1.41, "standard_deviation": 0.05, "sites": 2}, "bonds_of_the_added_Ru": {"N": {"mean_number": 4.2, "mean_length_angstrom": 2.0}}, "formation_energy_in_r2scan_ev": {"mean": 4.64, "standard_deviation": 0.42, "sites": 6}}, {"charge": "0", "sites_by_where_its_carriers_lie": {"on or beside the defect": 6}, "sites_where_it_is_the_lowest_of_the_charges_tried_somewhere_in_the_gap": 6, "sites_by_unpaired_electrons": {"1": 5, "3": 1}, "sites_by_element_with_most_spin": {"Ru": 6}, "spin_on_the_added_Ru_where_the_state_has_unpaired_electrons": {"mean": 1.01, "standard_deviation": 0.6, "sites": 6}, "bonds_of_the_added_Ru": {"N": {"mean_number": 4.0, "mean_length_angstrom": 2.04}}, "formation_energy_in_r2scan_ev": {"mean": 5.64, "standard_deviation": 0.51, "sites": 6}}, {"charge": "−1", "sites_by_where_its_carriers_lie": {"on or beside the defect": 6}, "sites_where_it_is_the_lowest_of_the_charges_tried_somewhere_in_the_gap": 6, "sites_by_unpaired_electrons": {"2": 3, "0": 2, "4": 1}, "sites_by_element_with_most_spin": {"Ru": 4}, "spin_on_the_added_Ru_where_the_state_has_unpaired_electrons": {"mean": 1.96, "standard_deviation": 0.75, "sites": 4}, "bonds_of_the_added_Ru": {"N": {"mean_number": 3.7, "mean_length_angstrom": 2.08}, "Al": {"mean_number": 0.2, "mean_length_angstrom": 3.04}}, "formation_energy_in_r2scan_ev": {"mean": 7.44, "standard_deviation": 0.81, "sites": 6}}], "film": {"cells": 6, "atoms_in_a_cell": {"Al": 54, "N": 54}, "atoms_of_all_its_cells_by_number_of_bonds_in_r2scan": {"Al": {"3": 6, "4": 301, "5": 17}, "N": {"3": 14, "4": 291, "5": 19}}, "density_in_r2scan_rvv10_g_per_cm3": 3.12, "static_dielectric_constant_in_r2scan": 9.81, "electronic_dielectric_constant_in_r2scan": 4.37, "gap_in_hse06_ev": 3.52, "gap_in_r2scan_ev": 2.77, "cells_found_to_trap_one_hole_stably_with_nothing_added_in_hse06": "6 of 6", "level_of_that_hole_above_valence_edge_in_hse06_ev": {"mean": 0.6, "standard_deviation": 0.09, "sites": 6}, "cells_found_to_trap_one_electron_stably_with_nothing_added_in_hse06": "5 of 6", "level_of_that_electron_above_valence_edge_in_hse06_ev": {"mean": 3.32, "standard_deviation": 0.23, "sites": 6}}, "run_times": ["a batch of r²SCAN relaxations in our DFT code, 138 runs (108 atoms): 9 to 861 s each on 16 vCPUs (AMD EPYC).", "a batch of r²SCAN single points in our DFT code, 6 runs (108 atoms): 7 to 10 s each on 16 vCPUs (AMD EPYC).", "a batch of HSE06 relaxations in our DFT code, 47 runs (108 atoms): 35 to 1,669 s each on 16 vCPUs (AMD EPYC).", "a batch of HSE06 single points in our DFT code, 12 runs (108 atoms): 16 to 917 s each on 16 vCPUs (AMD EPYC).", "a further HSE06 relaxation in our DFT code, 2 runs (108 atoms): 334 to 335 s each on 16 vCPUs (Intel Xeon).", "a further r²SCAN relaxation in our DFT code, 9 runs (108 atoms): 58 to 190 s each on 4 vCPUs (Intel Xeon).", "a further HSE06 relaxation in our DFT code, 4 runs (108 atoms): 255 to 438 s each on 8 vCPUs (Intel Xeon).", "a further r²SCAN relaxation in our DFT code (108 atoms): 179 s on 16 vCPUs (Intel Xeon).", "a further HSE06 single point in our DFT code, with no result (108 atoms): 2 s on 8 vCPUs (Intel Xeon).", "a further HSE06 single point in our DFT code (108 atoms): 126 s on 16 vCPUs (Intel Xeon).", "a further HSE06 single point in our DFT code (108 atoms): 306 s on 8 vCPUs (Intel Xeon)."]}